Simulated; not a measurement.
{"formula": "Ca2MgZn6", "space_group": "P-3m1", "property": "Bader charges", "method": {"name": "r²SCAN, with Bader's analysis of the density", "program": "our DFT code", "known_error": "In our tests on over 100 crystals, our DFT code's and VASP's mean charges of an element differed by 0.01 e in the median, and by about 0.3 e at most, in perchlorates, where our DFT code's match a calculation with all the electrons."}, "notes": ["A Bader charge is not an oxidation state: in a salt it's usually smaller, and in an alloy it also counts how the atoms share the space.", "Our own script averages the atoms' charges, and gives any maximum of the density on a bond between two like atoms of a non-metal or metalloid to those atoms.", "Electrons between the atoms, as in an electride, count as an atom's unless the density has a maximum there."], "values": {"mean_charges_e": {"Ca": 1.34, "Mg": 1.27, "Zn": -0.66}, "mean_basin_volumes_Å3": {"Ca": 14.8, "Mg": 9.1, "Zn": 22.9}}, "structure": {"cell": {"a": 5.807, "c": 6.028}, "sites": [["Ca", "2d", "1/3", "2/3", 0.145], ["Mg", "1a", 0, 0, 0], ["Zn", "6i", 0.1815, 0.8185, 0.6496]], "relaxed_in": "r²SCAN", "starting_structure": "a calculated one from the Alexandria database"}, "ground_state": {"method": "r²SCAN", "program": "our DFT code", "energy_above_hull_meV_per_atom": 79, "magnetic_order": "none"}, "run_times": {"this_property": ["Our DFT code, r²SCAN single point with Bader charges (9 atoms, 675 k-points): 23 s on 4 vCPUs (AMD EPYC)."]}}